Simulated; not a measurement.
{"formula": "Rb2ScGaBr6", "space_group": "R-3", "property": "relaxed structure and formation energy", "method": {"name": "r²SCAN+rVV10", "program": "dft"}, "notes": ["A learned potential took the relaxation's first steps, and DFT finished it. No distortion of lower symmetry was looked for, except any that an order of spins or orbitals brings, so the crystal may be unstable against one.", "The hull is built from a list of measured and predicted phases of these elements, in the same method. Most of those were relaxed by a learned potential and then loosely by DFT, which in a few left the potential's cell as it was.", "In our tests the cohesive energies of 22 transition metals missed by 0.4 eV per atom on average, and a compound carries its elements' errors in proportion.", "Our list of phases has no other structure of this formula, so none was compared.", "The gap of a halide in r²SCAN+rVV10 is typically 25 to 35% too narrow, by our tests."], "structure": {"cell": {"a": 7.987, "c": 18.179}, "sites": [["Rb", "6c", 0, 0, 0.251], ["Sc", "3a", 0, 0, 0], ["Ga", "3b", 0, 0, 0.5], ["Br", "18f", 0.0297, 0.4442, 0.7496]], "relaxed_in": "r²SCAN+rVV10", "before_relaxation": {"source": "a calculated one from the Open Quantum Materials Database", "space_group": "R-3", "cell": {"a": 8.062, "c": 19.002}, "sites": [["Rb", "6c", 0, 0, 0.2502], ["Sc", "3a", 0, 0, 0], ["Ga", "3b", 0, 0, 0.5], ["Br", "18f", 0.0271, 0.4466, 0.7466]]}}, "values": {"formation_energy_eV_per_atom": -1.698, "energy_above_hull_meV_per_atom": 60, "cohesive_energy_eV_per_atom": 3.48, "band_gap_eV": 2.59, "gap_is_direct": true, "least_direct_gap_eV": 2.59, "density_g_per_cm3": 3.79, "volume_Å3_per_atom": 33.48, "magnetic_order": "none", "dimensions_of_bonding": 3, "is_polar": false, "nearest_neighbours_Å": {"Sc–Br": 2.65, "Ga–Br": 2.99, "Rb–Br": 3.44}, "neighbours": {"Rb": "9 Br (3 at 3.44, 3 at 3.75 and 3 at 3.96 Å) [3 more Br at 4.56 Å]", "Sc": "6 Br at 2.65 Å [ScBr₆ octahedron]", "Ga": "6 Br at 2.99 Å [GaBr₆ octahedron, angles 84 to 96°]", "Br": "1 Sc at 2.65 Å, 1 Ga at 2.99 Å (Sc–Br–Ga 156°) and 3 Rb (1 at 3.44, 1 at 3.75 and 1 at 3.96 Å)"}, "lowest_mixture_of_other_formulas": [{"formula": "Rb3Sc2Br9", "space_group": "P6_3/mmc", "share_of_atoms": 0.7, "formation_energy_eV_per_atom": -2.017, "structure_is_from": "the Materials Project"}, {"formula": "RbGaBr3", "space_group": "P2_1/c", "share_of_atoms": 0.25, "formation_energy_eV_per_atom": -1.383, "structure_is_from": "Alexandria"}, {"formula": "Ga", "share_of_atoms": 0.05}], "energy_above_that_mixture_meV_per_atom": 60}, "notes_on_the_results": {"notes": ["Through its 6 Br, Sc shares corners with 6 Ga. Through its 6 Br, Ga shares corners with 6 Sc. That count leaves out Rb.", "The formation energy is relative to bcc Rb, hcp Sc (ferromagnetic in r²SCAN+rVV10, unlike the real metal; the moments lower that metal by about 40 meV per Sc atom), α-Ga and solid Br₂.", "No moments survive from a start with parallel spins.", "The band gap is direct, at the zone-boundary point k = (0.5, 0, 0.5). Here k is in the reciprocal axes of the conventional cell."], "on_the_method": {"known_error": "On compounds with a large volume per atom in our tests, it missed measured formation enthalpies by 0.06 eV per atom and volumes by 1.7% on average. Its competing phases and elements may have used any of our builds. Put on one zero, their energies agreed within 0.13 meV per atom in nine of ten, but about one magnetic run in fifty ended in another state."}}, "run_times": {"relaxation_and_ground_state": ["The learned potential PET-MAD, first guess at the structure, which DFT may not use (10 atoms): 12 s on 4 vCPUs (Intel Xeon).", "r²SCAN+rVV10 single point (10 atoms, 3×3×3 k-mesh, spin-polarised): 14 s on 4 vCPUs (Intel Xeon).", "r²SCAN+rVV10 relaxation (10 atoms, 3×3×3 k-mesh, 6 steps): 19 s on 4 vCPUs (Intel Xeon).", "r²SCAN+rVV10 relaxation (10 atoms, 5×5×5 k-mesh, 2 steps): 8 s on 16 vCPUs (Intel Xeon).", "r²SCAN+rVV10 single point with band energies (10 atoms, 3×3×3 k-mesh, bands at 47 k-points): 7 s on 16 vCPUs (Intel Xeon).", "r²SCAN+rVV10 single point with band energies (10 atoms, 3×3×3 k-mesh, bands at 27 k-points): 13 s on 4 vCPUs (Intel Xeon).", "Together these used 7.9 vCPU-minutes."]}}